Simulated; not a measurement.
{"formula": "Rb2Pb2Ge2O7", "space_group": "P-3m1", "property": "elastic stiffness", "method": {"name": "r²SCAN, from the stresses under strains of about 1% with the atoms relaxed, at 0 K", "program": "dft", "known_error": "In our tests of r²SCAN on semiconductors and insulators without moments, the bulk modulus was typically 6% from the measured one (167 crystals), and the shear modulus 4%, mostly too high (57)."}, "notes": ["The constants are the independent ones, in Voigt's notation, with x along a and y in the plane of a and b.", "The first three moduli are a polycrystal's, as Hill's means of Reuss's and Voigt's bounds, and they give the sound speeds and the Debye temperature. The hydrostatic bulk modulus is a single crystal's, in the limit of zero pressure. The minimum conductivity is Cahill's estimate of what vibrations alone would carry in the same solid fully disordered, at high temperature, and isn't the crystal's.", "An elastically stable crystal can still have unstable vibrations.", "The values leave out spin–orbit coupling.", "The remaining notes are on the crystal's structure and ground state.", "The gap in r²SCAN is typically 20 to 30% too narrow, by our tests."], "structure": {"cell": {"a": 5.859, "c": 8.13}, "sites": [["Rb", "2d", "1/3", "2/3", 0.4134], ["Pb", "2d", "1/3", "2/3", 0.8822], ["Ge", "2c", 0, 0, 0.2188], ["O", "1a", 0, 0, 0], ["O", "6i", 0.1634, 0.8366, 0.7143]], "relaxed_in": "r²SCAN", "starting_structure": "a calculated one, made by putting other elements into a structure from the Materials Project or the Crystallography Open Database and relaxing it with the learned potential PET-OMat"}, "values": {"bulk_modulus_GPa": 41.9, "shear_modulus_GPa": 24.7, "young_modulus_GPa": 62.0, "poisson_ratio": 0.25, "elastically_stable": true, "elastic_constants_GPa": {"C11": 106, "C12": 40.0, "C13": 13.3, "C33": 58.1, "C44": 16.5, "C14": -4.1}, "density_g_per_cm3": 5.79, "hydrostatic_bulk_modulus_GPa": 38.9, "bulk_modulus_bounds_GPa": [38.9, 44.8], "shear_modulus_bounds_GPa": [22.7, 26.8], "universal_anisotropy_index": 1.1, "bulk_over_shear_modulus": 1.69, "young_moduli_along_x_y_z_GPa": [87.8, 87.8, 55.7], "linear_compressibilities_along_x_y_z_per_TPa": [5.51, 5.51, 14.7], "longitudinal_sound_speed_km_per_s": 3.6, "transverse_sound_speed_km_per_s": 2.07, "mean_sound_speed_km_per_s": 2.3, "debye_temperature_K": 258, "minimum_lattice_thermal_conductivity_W_per_m_K": 0.61}, "ground_state": {"method": "r²SCAN", "program": "dft", "energy_above_hull_meV_per_atom": 0, "magnetic_order": "none"}, "run_times": {"this_property": ["r²SCAN relaxation in a fixed cell for the elastic constants, 5 runs (13 atoms, 100 k-points): from 11 s (3 steps) to 27 s (5 steps) on 16 vCPUs (Intel Xeon), summing to 99 s."]}}